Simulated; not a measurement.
{"formula": "SrCoIrGe2", "space_group": "I-4m2", "property": "relaxed structure and formation energy", "method": {"name": "r²SCAN", "program": "dft", "known_error": "On magnetic metals in our tests, it missed measured formation enthalpies by 0.08 eV per atom and volumes by 2% on average. Its competing phases and elements may have used one too. Put on one zero, their energies agreed within 0.13 meV per atom in nine of ten, but about one magnetic run in fifty ended in another state."}, "notes": ["A learned potential took the relaxation's first steps, and DFT finished it. No distortion of lower symmetry was looked for, except any that an order of spins or orbitals brings, so the crystal may be unstable against one.", "The values with spin–orbit coupling rest on a further run, with no atom moved and the spins started along c. All the others leave it out.", "The hull is built from a list of measured and predicted phases of these elements, in the same method. Most of those were relaxed by a learned potential and then loosely by DFT, which in a few left the potential's cell as it was.", "In our tests the cohesive energies of 22 transition metals missed by 0.4 eV per atom on average, and a compound carries its elements' errors in proportion.", "The states at the Fermi level are averaged over about 0.1 eV.", "Our list of phases has no other structure of this formula, so none was compared.", "r²SCAN puts the magnetic metals Cr, Fe and Co too low in energy beside many of their compounds, so one that has been made can seem unstable, most of all where that element is among its competing phases. In our tests, the formation energies of CoSb, Co₂P, Zr₂Co, HfCo₂, FeGe, FeSi and Cr₃Si lay about 0.1 to 0.2 eV per atom above measured ones, but those of Pt's alloys with Cr or Fe (CrPt₃, FePt, FePt₃ and Fe₃Pt) lay about as far below."], "caution": "Some of these results are doubtful; see the notes after them.", "structure": {"cell": {"a": 4.108, "c": 10.894}, "sites": [["Sr", "2a", 0, 0, 0], ["Co", "2c", 0, 0.5, 0.25], ["Ir", "2d", 0, 0.5, 0.75], ["Ge", "4e", 0, 0, 0.3651]], "relaxed_in": "r²SCAN", "before_relaxation": {"source": "a calculated one from the Open Quantum Materials Database", "space_group": "I-4m2", "cell": {"a": 4.148, "c": 10.799}, "sites": [["Sr", "2a", 0, 0, 0], ["Co", "2c", 0, 0.5, 0.25], ["Ir", "2d", 0, 0.5, 0.75], ["Ge", "4e", 0, 0, 0.3678]]}}, "values": {"formation_energy_eV_per_atom": -0.529, "energy_above_hull_meV_per_atom": 12, "cohesive_energy_eV_per_atom": 4.81, "band_gap_eV": 0.0, "states_at_fermi_level_per_eV_per_atom": 0.28, "unenhanced_sommerfeld_coefficient_mJ_per_K2_per_mol_of_atoms": 0.66, "density_g_per_cm3": 8.75, "volume_Å3_per_atom": 18.38, "magnetic_order": "antiferromagnetic", "kind_of_order_is_decided_in_this_method": false, "net_moment_μB_per_formula_unit": 0.0, "formation_energy_with_spin_orbit_eV_per_atom": -0.522, "band_gap_with_spin_orbit_eV": 0.0, "states_at_fermi_level_with_spin_orbit_per_eV_per_atom": 0.29, "dimensions_of_bonding": 3, "is_polar": false, "nearest_neighbours_Å": {"Co–Ge": 2.41, "Ir–Ge": 2.41, "Sr–Ge": 3.26}, "neighbours": {"Sr": "8 Ge at 3.26 Å, 4 Co at 3.41 Å and 4 Ir at 3.41 Å", "Co": "4 Ge at 2.41 Å, 4 Ir at 2.90 Å and 4 Sr at 3.41 Å", "Ir": "4 Ge at 2.41 Å, 4 Co at 2.90 Å and 4 Sr at 3.41 Å", "Ge": "2 Co at 2.41 Å, 2 Ir at 2.41 Å, 1 Ge at 2.94 Å and 4 Sr at 3.26 Å"}, "lowest_mixture_of_other_formulas": [{"formula": "SrCo2Ge2", "space_group": "I4/mmm", "share_of_atoms": 0.5, "formation_energy_eV_per_atom": -0.362, "structure_is_from": "the Materials Project"}, {"formula": "SrIr2Ge2", "space_group": "I4/mmm", "share_of_atoms": 0.5, "formation_energy_eV_per_atom": -0.721, "structure_is_from": "the Materials Project"}], "energy_above_that_mixture_meV_per_atom": 12}, "notes_on_the_results": {"notes": ["The formation energy is relative to fcc Sr (ferromagnetic in r²SCAN, unlike the real metal; the moments lower that metal by about 8 meV per Sr atom), ferromagnetic fcc Co (lower in r²SCAN than its usual form), fcc Ir and diamond Ge.", "The magnetic order is undecided, since the lowest states are too close to rank with confidence. Only some starts reach its moments, and DFT often gives such a metal moments that the real one lacks, so this one's may not be real.", "Its electrons could fill whole bands, but these overlap the next by at least 1.47 eV."]}, "run_times": {"relaxation_and_ground_state": ["The learned potential PET-OMat, first guess at the structure, which DFT may not use (5 atoms): 7 s on 4 vCPUs (Intel Xeon).", "r²SCAN single point, 12 runs: from 8 s (5 atoms, 400 k-points, light settings) to 53 s (10 atoms, 200 k-points, spin-polarised, light settings) on 4 vCPUs (AMD EPYC), summing to 3.6 min.", "r²SCAN single point, 2 runs (10 atoms, spin-polarised): 31 s (288 k-points, light settings) and 47 s (576 k-points) on 16 vCPUs.", "r²SCAN relaxation, 2 runs (5 atoms, 400 k-points, 5 steps): 16 to 17 s each on 4 vCPUs (AMD EPYC).", "r²SCAN relaxation (10 atoms, 240 k-points, spin-polarised, 5 steps): 26 s on 16 vCPUs (AMD EPYC).", "r²SCAN single point with band energies (10 atoms, 576 k-points, bands at 314 k-points, spin-polarised): 89 s on 16 vCPUs (AMD EPYC).", "r²SCAN single point with density of states (10 atoms, 108 k-points, 864-point k-mesh for the density of states, spin-polarised): 30 s on 16 vCPUs (AMD EPYC).", "r²SCAN+SOC single point with density of states (10 atoms, 108 k-points, 864-point k-mesh for the density of states): 4.2 min on 16 vCPUs (AMD EPYC).", "Together these used 2.4 vCPU-hours."]}}